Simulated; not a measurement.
{"formula": "LaZn5", "space_group": "Cmmm", "property": "orbital make-up of the electronic states", "method": {"name": "r²SCAN, with Löwdin's projections of the states", "program": "our DFT code", "known_error": "In our tests on 61 crystals, our DFT code and VASP agreed within 0.05 eV on a centre and 1 point on a share nine times in ten, but another choice of orbitals often changes a share by 10 to 60% of itself, and typically moves a centre by 0.1 eV, or by 0.3 for an early metal's d and 0.7 for a metal's p."}, "notes": ["Our DFT code projects the states on free atoms' orbitals, made orthogonal by Löwdin's method, and our own script averages over energy, so counts and shares are approximate.", "A shell's centre is the mean energy of the middle 80% of its filled states, over all its element's atoms, and its marks are the means around their 10% and 90% points. Its count includes its share of the bonds, so a formally empty shell has one too.", "In our tests against measurement (in arXiv:1505.05245 and arXiv:2007.11150), r²SCAN put the d states of Zn and Cd 1.6 to 3.2 eV too high.", "Energies are from the Fermi level, and states are counted down to −12 eV, or −17 for La 5d and Zn 3d. A shell may have gaps between its marks, so its centre is a mean and needn't be a level. Weight in a distant band can pull a mark far out, and the centre too.", "Densities of states are of both spins, and are converged to about 5%, except beside narrow peaks and in dips. Those at the Fermi level are averaged over about 0.1 eV, so beside a steep edge they take in its tail.", "The d shell of La is wide enough to take in part of the neighbours' states, so its weight in the filled states and at the Fermi level can be too high.", "The f shell of La is empty in the free atom, so its count is mixed in from other states, and its weight in the filled states and at the Fermi level depends much on the projection."], "caution": "Some of these results are doubtful; see the notes after them.", "values": {"filled_shells": {"La 5d": {"electrons_per_atom": 3.2, "centre_eV": -2.29, "lower_mark_eV": -6.3, "upper_mark_eV": -0.4}, "La 4f": {"electrons_per_atom": 0.2, "centre_eV": -1.3, "lower_mark_eV": -5.3, "upper_mark_eV": -0.2}, "Zn 3d": {"electrons_per_atom": 10.0, "centre_eV": -7.64, "lower_mark_eV": -8.2, "upper_mark_eV": -7.2}}, "states_at_the_fermi_level_per_eV_per_atom": 0.38, "mean_states_per_eV_per_atom_in_ranges_from_the_fermi_level": {"−1.5 to 0 eV": 0.38, "−0.3 to 0 eV": 0.39, "0 to 0.3 eV": 0.35, "0 to 1.5 eV": 0.47}, "shares_at_the_fermi_level_percent": {"La 5d": 37, "La 4f": 6, "Zn 3d": 2, "the rest": 55}, "states_at_the_fermi_level_per_eV_per_atom_of_its_element": {"La 5d": 0.86, "La 4f": 0.14, "Zn 3d": 0.008}}, "structure": {"cell": {"a": 5.128, "b": 9.814, "c": 4.536}, "sites": [["La", "2a", 0, 0, 0], ["Zn", "2c", 0.5, 0, 0.5], ["Zn", "4i", 0, 0.3292, 0], ["Zn", "4j", 0, 0.2255, 0.5]], "relaxed_in": "r²SCAN", "starting_structure": "a guess, made by putting other elements into a known structure and scaling its cell"}, "ground_state": {"method": "r²SCAN", "program": "our DFT code", "energy_above_hull_meV_per_atom": 248, "magnetic_order": "none"}, "notes_on_the_results": {"notes": ["Within 1.5 eV of the Fermi level the density of states, per eV and atom and averaged over about 0.1 eV, is highest (0.69) at the upper end of that range. Within 1.5 eV of the Fermi level it is lowest (0.30) at −1.30 eV.", "The rest of the states lies in shells that aren't named, such as most elements' outer s, or in no orbital, as between the atoms. At the Fermi level it is so large that the named shells are a poor description. Most metals' empty p shells aren't projected on, so their neighbours' counts and shares take in part of that weight.", "The remaining notes are on the crystal's structure and ground state.", "The crystal's relaxation moved far from the starting structure.", "Another structure of this formula, a measured one (COD 2233312) in space group P6/mmm, lies 247 meV per atom below the crystal."]}, "run_times": {"this_property": ["Our DFT code, r²SCAN single point with density of states (6 atoms, 8×8×8 k-mesh, 15×15×15 k-mesh for the density of states): 28 s on 16 vCPUs (Intel Xeon)."]}}